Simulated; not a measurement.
{"formula": "Gd3CdAlS7", "space_group": "P6_3", "property": "surface energy and band edges", "of": {"face": "(0 0 0 1)", "terminations": ["S, with 3 Gd at 1.36 Å beneath it as cut", "Al, with Cd at 0.67 Å and 3 S at 0.97 Å beneath it as cut"]}, "method": {"name": "r²SCAN on a slab", "program": "dft"}, "notes": ["The cut isn't flat, but goes round some atoms.", "The slab's two sides differ, so its energy and stress are their means, and any pair of numbers is in the order of the terminations.", "The slab is bare and stoichiometric. A learned potential (PET-OMat, with Tb for Gd) chose its cut.", "The remaining notes are on the crystal's structure and ground state.", "The gap in r²SCAN is typically 20 to 30% too narrow, by our tests.", "r²SCAN can choose the wrong magnetic order, or give one to a crystal that really has none."], "caution": "Some of these results are doubtful; see the notes after them.", "structure": {"cell": {"a": 9.806, "c": 6.263}, "sites": [["Gd", "6c", 0.1525, 0.3818, 0], ["Cd", "2a", 0, 0, 0.316], ["Al", "2b", "1/3", "2/3", 0.4234], ["S", "2b", "1/3", "2/3", 0.7835], ["S", "6c", 0.0957, 0.5734, 0.2683], ["S", "6c", 0.1104, 0.2556, 0.5837]], "relaxed_in": "r²SCAN", "starting_structure": "a calculated one from the Materials Project", "slab": {"atoms": 72, "thickness_A": 18.8, "surface_cell": {"a": 9.81, "b": 9.81, "gamma": 120.0}}}, "values": {"mean_surface_energy_J_per_m2": null, "ionisation_energy_eV": null, "electron_affinity_eV": null}, "ground_state": {"method": "r²SCAN", "program": "dft", "energy_above_hull_meV_per_atom": 46, "magnetic_order": "antiferromagnetic", "kind_of_order_is_decided_in_this_method": false}, "notes_on_the_results": {"notes": ["As cut, the slab has an electric field inside, from a polar cut or from charge that passes between its sides, and it wasn't relaxed. Another termination of this face needn't have one. Such a field tilts a slab's levels, and makes its energy depend on its thickness. So its figures are unreliable, and none is given as a value.", "The cut breaks 7.2 Gd–S (2.83 to 3.05 Å), 3.6 Cd–S (2.75 Å) and 2.4 Al–S (2.26 Å) bonds per nm², besides 3.6 Gd–Cd (3.46 Å) and 1.2 Cd–Cd (3.13 Å) contacts, for the two new faces together.", "The remaining notes are on the crystal's structure and ground state.", "The magnetic order is undecided, since the lowest states are too close to rank with confidence."], "on_the_method": {"known_error": "None applies, since it gives no value."}}, "run_times": {"this_property": ["The learned potential PET-OMat, first guess at the structure, which DFT may not use (24 atoms): 8 s on 4 vCPUs (AMD EPYC).", "The learned potential PET-OMat, screening and relaxations of candidate slabs, 6 runs: from 58 s (at most 96 atoms, 1 face) to 4.9 min (at most 96 atoms, 13 faces) on 16 vCPUs, summing to 18 min.", "r²SCAN single point, 19 runs (spin-polarised): from 15 s (24 atoms, 30 k-points) to 6.7 min (120 atoms, 8 k-points, cell with vacuum) on 16 vCPUs, summing to 59 min.", "r²SCAN single point, 2 runs (24 atoms, spin-polarised): 60 s (42 k-points) and 63 s (36 k-points) on 4 vCPUs.", "r²SCAN single point, 3 runs (spin-polarised, cell with vacuum): from 12 min to 18 min (both of those: 96 atoms, 30 k-points) on 32 vCPUs (Intel Xeon), summing to 48 min.", "r²SCAN single point (48 atoms, 12 k-points, spin-polarised, cell with vacuum): 5 s on one H100 GPU.", "r²SCAN relaxation in a fixed cell (48 atoms, 6 k-points, spin-polarised, cell with vacuum, 5 steps): 6 s on one H100 GPU.", "r²SCAN relaxation in a fixed cell, 7 runs (spin-polarised, cell with vacuum): from 68 s (72 atoms, 3 k-points, 5 steps) to 11 min (96 atoms, 4 k-points, 7 steps) on 16 vCPUs, summing to 37 min.", "r²SCAN single point with band energies, 5 runs (spin-polarised): from 48 s (24 atoms, 36 k-points, bands at 1 k-point) to 26 min (120 atoms, 8 k-points, bands at 17 k-points, cell with vacuum) on 16 vCPUs (Intel Xeon), summing to 65 min.", "HSE06 single point with band energies (24 atoms, 16 k-points, bands at 4 k-points, spin-polarised): 1.8 min on 32 vCPUs (AMD EPYC).", "HSE06 single point, 2 runs (spin-polarised, cell with vacuum): 4.9 min (48 atoms, 4 k-points) and 6.4 min (72 atoms, 2 k-points) on 16 vCPUs (Intel Xeon).", "Together these used 77 vCPU-hours and 11 s of an H100.", "These runs were for 7 cuts of its faces together."]}}